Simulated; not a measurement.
{"formula": "TlIn5S6", "space_group": "P2_1/m", "property": "band gap under pressure", "method": {"name": "r²SCAN+rVV10, from cells of slightly less and more volume with the shape and atoms relaxed, at 0 K", "program": "dft", "known_error": "In our tests of r²SCAN on nine mostly stiff crystals without moments, the gap's dE/d ln V was on average 1.0 eV from the measured one and its dE/dP 7 meV per GPa, though a soft crystal's error per GPa can be many times that."}, "notes": ["The slopes leave out spin–orbit coupling, which can change them.", "The remaining notes are on the crystal's structure and ground state.", "The gap in r²SCAN+rVV10 is typically 20 to 30% too narrow, by our tests."], "structure": {"cell": {"a": 8.796, "b": 3.924, "c": 17.499, "beta": 95.25}, "sites": [["Tl", "2e", 0.1185, 0.25, 0.2168], ["In", "2e", 0.1982, 0.25, 0.007], ["In", "2e", 0.3892, 0.25, 0.888], ["In", "2e", 0.4665, 0.25, 0.3838], ["In", "2e", 0.7305, 0.25, 0.3126], ["In", "2e", 0.8438, 0.25, 0.5447], ["S", "2e", 0.1938, 0.25, 0.7671], ["S", "2e", 0.3373, 0.25, 0.5071], ["S", "2e", 0.4441, 0.25, 0.1333], ["S", "2e", 0.7028, 0.25, 0.6684], ["S", "2e", 0.9074, 0.25, 0.9244], ["S", "2e", 0.966, 0.25, 0.4119]], "relaxed_in": "r²SCAN+rVV10", "starting_structure": "a calculated one from the Materials Project"}, "values": {"gap_slope_with_pressure_meV_per_GPa": -79.0, "gap_slope_with_log_volume_eV": 3.17, "least_direct_gap_slope_with_log_volume_eV": 3.25, "hydrostatic_bulk_modulus_GPa": 40.1}, "ground_state": {"method": "r²SCAN+rVV10", "program": "dft", "energy_above_hull_meV_per_atom": 0, "band_gap_eV": 1.25, "band_gap_with_spin_orbit_eV": 1.23, "magnetic_order": "none"}, "notes_on_the_results": {"notes": ["With 2% less and more volume (steps of 0.02 in ln V), and the shape and atoms relaxed, the pressure changes by +0.84 and −0.76 GPa, which is a bulk modulus of 40.1 GPa. Each 1% of volume changes a by 0.25%, b by 0.23% and c by 0.50%, and the angles too.", "The r²SCAN+rVV10 gap changes by −62 meV when squeezed and by +64 meV when stretched, so dE/d ln V is 3.17 eV and dE/dP is −79.0 meV per GPa.", "The least direct gap changes by −68 meV when squeezed and by +62 meV when stretched, so its dE/d ln V is 3.25 eV and its dE/dP is −81.0 meV per GPa."]}, "run_times": {"this_property": ["r²SCAN+rVV10 relaxation in a fixed cell, 7 runs (24 atoms, 80 k-points): from 34 s (4 steps) to 66 s (6 steps) on 16 vCPUs (AMD EPYC), summing to 6.2 min.", "r²SCAN+rVV10 single point with band energies, 3 runs (24 atoms, 16 k-points, bands at 47 k-points): 13 to 17 s each on 16 vCPUs (AMD EPYC), summing to 45 s.", "Together these used 1.9 vCPU-hours."]}}